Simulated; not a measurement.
{"fragment": "Si3H8", "formula": "Si3H8", "covered_by": "O*, 15 in the cell, or 12.1 a nm²", "face": "tetragonal MoSi₂(112)", "about": "Part of a network of reactions for the thermal atomic layer deposition of MoSi2 on itself. The slab was cut from the crystal at rev-vdW-DF2's lattice (a = 3.215, c = 7.867 Å), and is 8.3 Å thick, with its lowest 57% of atoms held and Si outermost. In rev-vdW-DF2 it had the lowest surface energy of 19 endings of 9 low-index faces that aren't polar, each in its smallest cell, at chemical potentials midway between those of the film's equilibria with its two neighbouring solids. In rev-vdW-DF2's tests of this slab with Cl, CO and an adatom, a finer k-mesh than the energies' moved an energy of adsorption by up to 0.02 eV (1.8%), a wider cell (where the site was the same) by 0.03 eV (2.3%), and more held layers by 0.09 eV (7.4%), where the percentages are of those energies' mean size. Its outer atoms shift off their symmetric places, in patterns that lie within 0.02 eV a cell of one another. The film is taken to be this form of the crystal, though it may grow in another, or be amorphous.", "method": "Plane-wave PAW DFT in our DFT code. rev-vdW-DF2 made the structures and vibrations, from starts that learned potentials proposed, and r²SCAN+rVV10, optB88-vdW and RPBE are single points on those structures. optB88-vdW is close kin to rev-vdW-DF2, so their agreement shows little. RPBE has no dispersion, so it binds large fragments too weakly, to the slab and to each other. A star marks what is adsorbed. Energies are electronic, with no zero-point energy unless they say so. PET-MAD ran with D3 dispersion. The slab is Mo24Si60, with its lowest 48 atoms held, in a cell of 1.24 nm² by 27.5 Å, with a dipole correction. Its k-mesh is 2×2 shifted for structures and 3×3 for energies, which are extrapolated from a Gaussian smearing of 0.2 eV. Each energy had a search for lower electronic states. rev-vdW-DF2's also tested for a magnet, and the other methods have spin only where it found one. In a bond or a structure the slab's atoms are marked (s) and the layer's (l), and z is from the slab's highest atom under the layer alone. Atoms count as bonded within 1.22 times the sum of their covalent radii plus 0.1 Å, and hollows of different stacking aren't told apart. Wavenumbers are with the slab held still, so by the reduced mass the stretch of a bond to one of its atoms is too low, by up to about half where that atom is much the lighter. The layer is held still too, so the stretch of a heavy atom's bond to one of its light atoms can be several times too low. The layer's copies are spectators, and whatever the equation names is added to them. Every structure has that same count, which stay whole on the slab but are arranged anew, and its energy is taken against the layer alone, as its own search arranged it, which needn't be the lowest way. What is added can squeeze the spectators into the rest of a small cell, which can cost more than on a wide face at this coverage. Only a metal atom that is added, bare or in a complex, may bond to spectators, and not if one of its ligands is their like. Any other bond to one counts as another species, and so as another step. Whether such a layer would form, or last at a process's temperature, isn't tested here.", "the_layer_alone_in_rev-vdW-DF2": {"copies_by_their_bonds": {"O to 2 Si": 9, "O to 1 Mo and 2 Si": 6}, "it_rebuilds_the_face": "It moves atoms of the slab by up to about 1.5 Å."}, "known_errors": ["Against 9 binding energies of H, O and small molecules on Ru, Rh and Ir, derived from measurements, the mean absolute error was 0.33 eV (29% of the mean size) in rev-vdW-DF2, 0.49 (43%) in r²SCAN+rVV10, 0.33 (29%) in optB88-vdW and 0.29 (25%) in RPBE. In rev-vdW-DF2, all of them were too strong. RPBE's error is mostly that of NH₃ and two alkanes, which it binds too weakly or not at all. In rev-vdW-DF2, 7 differences between them of over 0.2 eV (0.61 on average) were 25% off, and 100% had the right sign. So rev-vdW-DF2 missed our pass mark (0.2 eV and 25%, with differences under 50% off and 85% right in sign). Trends between faces are barely tested. No measured case had a halogen, a precursor or a large ligand, or was on Mo or a compound.", "That check is of clean faces. Among spectators only two values were checked, water's binding among O on Ru and CO's barrier to burning among O on Rh (with 0.44 of a layer, against the measured 0.5), and the mean absolute error was 0.18 eV (20% of the mean size) in rev-vdW-DF2, 0.33 (37%) in r²SCAN+rVV10, 0.18 (21%) in optB88-vdW and 0.27 (30%) in RPBE. These are too few for a pass.", "A lower arrangement may exist. A fragment that is no step's reactant has seldom had such a start.", "Of 161 random states and tops on covered faces, a search twice as long from another seed found one lower by over 0.1 eV for 29 (18%), by 1.12 eV at most, and only a higher one for 25. It found one for 1 of the 2 that had none.", "In 14 random cases with no spin in the narrower cells, VASP's r²SCAN+rVV10 gave the saddles' heights over their two ends within 0.008 eV of this program's on average (1.0% of their mean size), and 0.04 eV at worst."], "search": "The learned potential PET-MAD relaxed 56 starts, and then 32 changes to the lowest. The starts brought the free molecule down onto the layer or into a hole in it, or took its poses from the clean face, so a lower form may lie behind a barrier. Some were set aside, as it bonded to a spectator (4 starts); it broke up (1 start). Another learned potential relaxed the lowest again. DFT relaxed 5 of the proposed structures.", "reaction": "Si3H8(g) → Si3H8*", "its_energy_eV": {"covered": {"rev-vdW-DF2": -0.76, "r²SCAN+rVV10": -0.76, "optB88-vdW": -0.93, "RPBE": 0.26, "range": "1.19 eV, 176% of their mean size (0.17 eV without RPBE)", "signs": "differ, but only by RPBE's"}, "clean": {"rev-vdW-DF2": -0.55, "r²SCAN+rVV10": -0.53, "optB88-vdW": -0.64, "RPBE": 0.28}}, "rise_from_the_clean_face_eV": {"rev-vdW-DF2": -0.22, "r²SCAN+rVV10": -0.23, "optB88-vdW": -0.28, "RPBE": -0.02, "range": "0.26 eV, 139% of their mean size (0.06 eV without RPBE)", "signs": "too near zero to tell"}, "in_rev-vdW-DF2": {"bonded": "H to 1 Si", "bonded_on_the_clean_face": "no bond to the slab", "bonds_to_the_slab_Å": {"H9–Si(s)": [1.83]}, "own_bonds_Å": {"Si1–H2": 1.51, "Si1–H3": 1.49, "Si1–H4": 1.49, "Si1–Si5": 2.36, "Si5–H6": 1.49, "Si5–H7": 1.5, "Si5–Si8": 2.36, "Si8–H9": 1.55, "Si8–H10": 1.49, "Si8–H11": 1.49}, "bader_charge_e": 0.09, "bader_charges_e": {"Si1": 1.94, "Si5": 1.42, "Si8": 1.77}, "work_function_eV": {"the_layer_alone": 5.82, "with_it": 5.04}, "wavenumbers_cm-1": "36 44 60 75 96 122 131 139 334 361 392 441 462 473 544 556 661 678 823 849 881 894 901 911 991 1840 2019 2135 2151 2159 2162 2176 2185", "to_the_nearest_spectators_Å": ["H9–O(l) 2.60", "H9–O(l) 2.80", "H2–O(l) 2.81"], "structure_Å": "Si1 0.00 0.00 2.90; H2 0.86 -0.53 1.78; H3 0.76 -0.22 4.17; H4 -0.17 1.46 2.66; Si5 -2.05 -1.17 2.95; H6 -2.17 -2.11 1.80; H7 -2.12 -1.97 4.22; Si8 -3.93 0.24 2.98; H9 -4.38 0.47 1.51; H10 -5.12 -0.36 3.65; H11 -3.68 1.63 3.46; Si(s) -5.20 -0.37 0.10; O(l) -6.76 -0.04 0.59; O(l) -4.41 2.70 -0.19; O(l) 0.52 -2.53 -0.17"}, "notes": ["Si3H8* is bound differently on the clean face (no bond to the slab), so the two faces' values are of unlike states."], "notes_on_the_results": {"doubts": ["Si3H8*, with the layer, moves an atom of the slab by about 1.46 Å, so it doesn't simply lie on the face as that was cut."]}, "run_times": ["a search for a fragment's layers with the learned potential PET-MAD (105 atoms): 2,355 s on 16 vCPUs (AMD EPYC).", "anneals by molecular dynamics, and relaxations with a learned potential, and not DFT (99 atoms): 109 s on one shared H100.", "relaxations with a learned potential, and not DFT, 2 runs (99 to 110 atoms): 1 to 2 s each on one shared H100.", "rev-vdW-DF2 relaxation of a slab in our DFT code, 10 runs (99 to 110 atoms): 56 to 447 s each on 16 vCPUs (AMD EPYC, Intel Xeon).", "rev-vdW-DF2 single point on a slab in our DFT code, with a search for lower electronic states, 4 runs (99 to 110 atoms): 34 to 382 s each on 16 vCPUs (AMD EPYC).", "a search for a fragment's poses with the learned potential PET-MAD (95 atoms): 628 s on 16 vCPUs (AMD EPYC).", "a search for a fragment's poses among spectators with the learned potential PET-MAD (110 atoms): 527 s on 16 vCPUs (AMD EPYC).", "r²SCAN+rVV10 single point on a slab in our DFT code, with a search for lower electronic states, 2 runs (99 to 110 atoms): 184 to 330 s each on 16 vCPUs (AMD EPYC, Intel Xeon).", "optB88-vdW single point on a slab in our DFT code, with a search for lower electronic states, 2 runs (99 to 110 atoms): 44 to 73 s each on 16 vCPUs (AMD EPYC).", "RPBE single point on a slab in our DFT code, with a search for lower electronic states, 2 runs (99 to 110 atoms): 50 to 69 s each on 16 vCPUs (AMD EPYC, Intel Xeon).", "rev-vdW-DF2 force constants of an adsorbate by finite differences in our DFT code, 2 runs (110 atoms): 405 to 950 s each on 16 vCPUs (AMD EPYC, Intel Xeon)."]}